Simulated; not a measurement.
{"reaction": "[Zn(NO₃)(H₂O)₅]⁺ + NO₃⁻ ⇌ [Zn(NO₃)₂(H₂O)₄] + H₂O", "what": "Binding of NO₃⁻, to give Zn(II) with 2 × nitrate, at a net charge of 0", "ligand": {"name": "nitrate", "as_a_neutral_molecule": "HNO₃", "SMILES_without_its_movable_protons,_and_with_its_donors_numbered": "[O-:1][N+]([O-:2])=[O:3]"}, "about": "An equilibrium in water at 25 °C and infinite dilution, of the sort that decides what wet etches, cleans and polishes dissolve and keep in solution. A complex here has one central atom, and is given in its lowest form found, with whatever number of bound waters that has. Ions and ligands are crossed to fill series, so many of these species would really precipitate, polymerise or react further, or form too slowly to be seen, and none of that is considered.", "series": ["Binding of NO₃⁻, to give M(II) with 2 × nitrate, at a net charge of 0", "Binding of L, with a charge of −1, to give Zn(II) with 2 × L, at a net charge of 0", "Binding of NO₃⁻, to give Zn(II) with n × nitrate, at a net charge of +2 − n"], "method": {"solvent": "There are two models of the water, both inside a continuum. The fuller one gives each solute 12 explicit outer waters, beyond any that are bound to its centre. The other has no outer waters. The continuum has no hydrogen bonds, and hydrates small or highly charged ions too weakly, so without outer waters a reaction that neutralises charge is often too favourable by many powers of ten.", "structures": "The learned potential OrbMol-v2, with a cheap continuum and corrections from DFT, searched the number of bound waters, the donors, the protons' places, the shape and the conformation. The lowest forms were then relaxed in B3LYP-D4 by PySCF, in C-PCM water with SMD's radii, with def2-SVP on H to F, def2-TZVP on heavier atoms (less the main groups' f functions), and diffuse functions on N, chalcogens and halogens. They were ranked by their free energy in ωB97M-V, the main method, less 8 kJ/mol for each bound water, which is our estimate of its gain from outer waters. The lowest was given outer waters, as were any close second and any likely form with one or two more bound waters, which may last only among outer ones. The lowest of those was then taken, by that method and the potential's vibrations, or by DFT's own where those were in doubt. It's used in every method. The model with no outer waters uses the form from which that cluster was begun, which needn't be its own lowest. Except under its clusters, a species is described below as it is with no outer waters.", "outer_waters": "The learned potential searched about 250 arrangements of the outer waters on that form, and B3LYP-D4 relaxed the whole of the likeliest cluster in which the solute keeps its protons and ligands. Its vibrations are from one-sided differences of DFT's forces, less the potential's estimate of their anharmonic error. A solute X has the chemical potential of X(H₂O)₁₂, less that of (H₂O)₁₂ at a twelfth of the liquid's concentration. One minimum so stands for the liquid's many arrangements. Bound waters may come off as it relaxes, which leaves more than 12 outer ones, and those further ones are subtracted at water's own chemical potential. The solute's conformation isn't searched again among the waters, so it may keep an inner hydrogen bond that they would really open. A free ligand, or an ion with only water's ligands, usually has the mean of two or three independent searches. Any CCSD(T) value with outer waters is ωB97M-V's, plus what CCSD(T) changes in the reaction without them, in which each proton is for this counted as H₃O⁺ less H₂O. There is none if a species has another form among the waters.", "free_energies": "All methods share the terms for nuclear motion: a rigid rotor with B3LYP-D4's unscaled harmonic vibrations, from differences of its forces, with Grimme's free-rotor entropy for modes under about 100 cm⁻¹. Small imaginary wavenumbers, which waters' nearly free turns often give, count as real. The terms include the spin's multiplicity and the symmetry number, which for a complex and its clusters is that of its donors on the nearest ideal polyhedron, halved if it's chiral and its ligand isn't. A linear complex has the whole molecule's, if that is larger. Other forms, conformers and orbital degeneracy aren't counted. Solutes are at 1 mol/L, and water is the pure liquid.", "energies": "Final energies are single points by PySCF, in the def2-TZVPD basis with density fitting, in SMD's continuum of water at 25 °C, with SMD18's radii for Br and I and at least 2 Å for each metal. Elements past Kr have def2's scalar-relativistic core potentials, and there is no other relativity, no spin–orbit coupling and no counterpoise correction. The second continuum is C-PCM, with 1.2 times the van der Waals radii (1.32 Å for H, and at least 2.4 Å for metals) and no surface tensions. The values in a vacuum are on the same structures. There most ions with two or more negative charges don't bind their last electrons, which only the basis holds in. CCSD(T) is a composite estimate of its basis limit in a vacuum, with ωB97M-V's solvation energy added: Hartree–Fock in quadruple zeta, MP2's correlation extrapolated from triple and quadruple zeta (both by PySCF), and Psi4's DLPNO-CCSD(T) less its local MP2 in triple zeta, with its normal cut-offs, but for a tight one on pairs and looser ones on triples. The bases are jun-cc-pV(n+d)Z for H, B to F and Al to Cl, cc-pwCVnZ for the d block, and aug-cc-pwCVnZ less its highest diffuse shell for the heavier p block, with core potentials from Cu on. The d block's outer cores and the heavier p block's d shells are correlated, and other cores are frozen. On 14 small reactions of ours, the local approximation was 0.014 eV (0.6% of their mean size) from canonical CCSD(T) on average, and at most 0.04 eV (3%), and bound every complex a little too weakly.", "water": "With outer waters, a water molecule's chemical potential is the step from (H₂O)₁₂ to (H₂O)₁₃, by the means of about 16 searches of each. Without them, it's that of one molecule in the continuum, at 55.34 mol/L.", "properties": "Charges, spins and Wiberg's bond orders are of ωB97M-V's orbitals in SMD, in intrinsic atomic orbitals that are built on the free atoms' Hartree–Fock orbitals. The frontier levels are that calculation's too, where the lowest empty one is often a diffuse state, and the dipole is about the centre of mass.", "tests": "Of 464 species that were searched again with twice the starts, 13 came out over 14 kJ/mol lower with outer waters, which is 2.5 powers of ten in a constant, and 13 as much higher. The largest fall was 25 kJ/mol. Of 925 searches of outer waters on ions that had several, 1 ended over 25 kJ/mol above their middle one, or the lower of two. Such a stray is left out, but wouldn't be noticed in a complex with a ligand, which nearly always has only one. In 189 reactions with no outer waters, ωB97M-V/def2-QZVPPD was 2.9 kJ/mol from the main method on average (4.2% of their free energies' mean size). In 189 reactions with no outer waters, ωB97M-V by Psi4 was 0.9 kJ/mol from the main method on average (1.3% of their free energies' mean size).", "runs": "The runs below include those on rival forms, whose warnings needn't apply to the forms that are used."}, "results": [{"model": "with 12 outer waters", "equation": "[Zn(NO₃)(H₂O)₅]⁺ + NO₃⁻ ⇌ [Zn(NO₃)₂(H₂O)₄] + H₂O", "known_error": "Against 553 binding constants that were measured, or follow from measured constants, ωB97M-V's values with 12 outer waters were 2.5 powers of ten off on average (50% of their mean size), with a mean error of +1.8. The other methods' average misses were: PBE0-D3(BJ) 3.3, r²SCAN-D4 2.9, CCSD(T) 2.5 (on 131). Between like-charged cases that differ only in the ion or the ligand, the 2741 changes were off by 67% of their measured mean size, and 92% of the 1754 of a power of ten or more had the right sign. Within one oxidation state, the 2708 changes were off by 67% of their measured mean size, and 92% of the 1736 of a power of ten or more had the right sign. The check of ωB97M-V, whose marks were 2 powers of ten, 50% and 85%, was missed. For the 270 with a ligand that we class, like this one, as binding by one donor, the mean error was +0.3, with a standard deviation of 1.9. For the 47 with this case's charges, the mean error was +0.0, with a standard deviation of 2.1. For the 45 with this ion, the mean error was +2.7, with a standard deviation of 2.1. For the 27 with this ligand, the mean error was +0.6, with a standard deviation of 1.5.", "scatter": "Independent searches of one solute's outer waters scatter by about 6 kJ/mol, which here is a standard deviation of about 1.5 in the value.", "log₁₀ K of binding": {"ωB97M-V": 1.5, "PBE0-D3(BJ)": 2.0, "r²SCAN-D4": 2.2, "CCSD(T)": 1.9}, "agreement": "The 4 methods agree in sign, and span 0.7, or 47% of ωB97M-V's value. They share the structures and the model of the water, whose errors aren't in that spread."}, {"model": "with no outer waters", "equation": "[Zn(NO₃)(H₂O)₅]⁺ + NO₃⁻ ⇌ [Zn(NO₃)₂(H₂O)₄] + H₂O", "known_error": "Against 553 binding constants that were measured, or follow from measured constants, ωB97M-V's values with no outer waters were 9.3 powers of ten off on average (185% of their mean size), with a mean error of +9.3. The other methods' average misses were: PBE0-D3(BJ) 10.0, r²SCAN-D4 10.1, LC-ωPBE-D3(BJ) 10.4, CCSD(T) 9.1 (on 188). Between like-charged cases that differ only in the ion or the ligand, the 2741 changes were off by 121% of their measured mean size, and 93% of the 1754 of a power of ten or more had the right sign. Within one oxidation state, the 2708 changes were off by 120% of their measured mean size, and 93% of the 1736 of a power of ten or more had the right sign. The check of ωB97M-V, whose marks were 2 powers of ten, 50% and 85%, was missed. For the 270 with a ligand that we class, like this one, as binding by one donor, the mean error was +6.9, with a standard deviation of 5.1. For the 47 with this case's charges, the mean error was +7.4, with a standard deviation of 4.2. For the 45 with this ion, the mean error was +8.0, with a standard deviation of 5.3. For the 27 with this ligand, the mean error was +2.0, with a standard deviation of 1.7.", "log₁₀ K of binding": {"ωB97M-V": 1.1, "PBE0-D3(BJ)": 1.0, "r²SCAN-D4": 1.6, "LC-ωPBE-D3(BJ)": 0.6, "CCSD(T)": 1.5}, "agreement": "The 5 methods agree in sign, and span 1.0, or 91% of ωB97M-V's value. They share the structures and the model of the water, whose errors aren't in that spread.", "in_another_continuum": {"ωB97M-V in C-PCM": 2.7}}], "free_energy's_parts_kJ_per_mol": {"ωB97M-V energy in a vacuum": -474.5, "ωB97M-V SMD solvation": 454.8, "B3LYP-D4 nuclear motion, with spin and symmetry": 13.6, "total with no outer waters": -6.1, "ωB97M-V change to the model with outer waters": -2.5, "total with 12 outer waters": -8.6}, "species": [{"species": "[Zn(NO₃)(H₂O)₅]⁺", "spin": "singlet", "coordination_number": 6, "shape": "octahedral", "opposite_each_other": ["H₂O and H₂O", "H₂O and H₂O", "H₂O and O of NO₃"], "bonds_to_the_centre": [{"donor": "O of NO₃", "B3LYP-D4_lengths_Å": [2.159], "ωB97M-V_bond_orders": [0.11]}, {"donor": "H₂O", "B3LYP-D4_lengths_Å": [2.106, 2.12, 2.12, 2.124, 2.129], "ωB97M-V_bond_orders": [0.12, 0.11, 0.11, 0.11, 0.11]}], "ωB97M-V_charges_e": {"Zn": 1.57, "NO₃": -0.86, "H₂O, on average": 0.06}, "most_positive_proton": {"on": "O", "ωB97M-V_charge_e": 0.436, "B3LYP-D4_bond_length_Å": 0.971}, "ωB97M-V_levels_eV": {"highest filled": -10.502, "lowest empty": 0.405}, "ωB97M-V_dipole_D": 19.64, "ωB97M-V_SMD_solvation_energy_kJ_per_mol": -420.9, "CCSD_T1_diagnostic": 0.0131, "B3LYP-D4_zero_point_energy_kJ_per_mol": 364.2, "symmetry_number": 4, "searched": {"relaxations by the learned potential": 528, "constitutions ranked by DFT": 29, "forms that DFT began to relax": 12}, "other_forms": [{"form": "[Zn(NO₃)(H₂O)₄]⁺", "spin": "singlet", "shape": "octahedral", "donors": {"O of NO₃": 2, "H₂O": 4}, "free_energy_above_it_with_no_outer_waters_kJ_per_mol": {"ωB97M-V": -5.2, "PBE0-D3(BJ)": -4.0, "r²SCAN-D4": -2.1, "LC-ωPBE-D3(BJ)": -8.0}}, {"form": "[Zn(NO₃)(H₂O)₄]⁺", "spin": "singlet", "shape": "trigonal bipyramidal", "donors": {"O of NO₃": 1, "H₂O": 4}, "free_energy_above_it_with_no_outer_waters_kJ_per_mol": {"ωB97M-V": 10.2, "PBE0-D3(BJ)": 7.1, "r²SCAN-D4": 13.0, "LC-ωPBE-D3(BJ)": 5.0}}], "forms_compared_with_outer_waters": {"about": "Each is from its own search, and as DFT left it. Their free energies are by ωB97M-V and the learned potential's vibrations, and are unsure by about 10 kJ/mol. ", "forms": [{"form": "[Zn(NO₃)(H₂O)₅]⁺", "spin": "singlet", "shape": "octahedral", "donors": {"O of NO₃": 1, "H₂O": 5}, "free_energy_kJ_per_mol": 0}, {"form": "[Zn(NO₃)(H₂O)₄]⁺", "spin": "singlet", "shape": "trigonal bipyramidal", "donors": {"O of NO₃": 1, "H₂O": 4}, "free_energy_kJ_per_mol": 14}]}, "its_clusters_with_outer_waters": [{"hydrogen_bonds_given_to_the_outer_waters": 9, "hydrogen_bonds_taken_from_them": 5, "ωB97M-V_charge_on_them_e": 0.37, "B3LYP-D4_bonds_to_the_centre_Å": {"O of NO₃": [2.225], "H₂O": [2.062, 2.126, 2.128, 2.129, 2.166]}, "ωB97M-V_chemical_potential_less_that_with_no_outer_waters_kJ_per_mol": -17.5}]}, {"species": "NO₃⁻", "spin": "singlet", "ωB97M-V_most_negative_donor's_charge_e": -0.6, "ωB97M-V_levels_eV": {"highest filled": -9.76, "lowest empty": 1.329}, "ωB97M-V_dipole_D": 0.0, "ωB97M-V_SMD_solvation_energy_kJ_per_mol": -255.6, "CCSD_T1_diagnostic": 0.0188, "B3LYP-D4_zero_point_energy_kJ_per_mol": 36.6, "symmetry_number": 6, "searched": {"relaxations by the learned potential": 132, "constitutions ranked by DFT": 1, "forms that DFT began to relax": 1}, "its_clusters_with_outer_waters": [{"hydrogen_bonds_given_to_the_outer_waters": 0, "hydrogen_bonds_taken_from_them": 5, "ωB97M-V_charge_on_them_e": -0.22, "ωB97M-V_chemical_potential_less_that_with_no_outer_waters_kJ_per_mol": 8.0}, {"hydrogen_bonds_given_to_the_outer_waters": 0, "hydrogen_bonds_taken_from_them": 5, "ωB97M-V_charge_on_them_e": -0.22, "ωB97M-V_chemical_potential_less_that_with_no_outer_waters_kJ_per_mol": 6.3}, {"hydrogen_bonds_given_to_the_outer_waters": 0, "hydrogen_bonds_taken_from_them": 6, "ωB97M-V_charge_on_them_e": -0.24, "ωB97M-V_chemical_potential_less_that_with_no_outer_waters_kJ_per_mol": 8.5}]}, {"species": "[Zn(NO₃)₂(H₂O)₄]", "spin": "singlet", "coordination_number": 6, "shape": "octahedral", "opposite_each_other": ["H₂O and H₂O", "H₂O and O of NO₃", "H₂O and O of NO₃"], "bonds_to_the_centre": [{"donor": "O of NO₃", "B3LYP-D4_lengths_Å": [2.157, 2.159], "ωB97M-V_bond_orders": [0.11, 0.11]}, {"donor": "H₂O", "B3LYP-D4_lengths_Å": [2.102, 2.104, 2.123, 2.124], "ωB97M-V_bond_orders": [0.12, 0.12, 0.11, 0.11]}], "ωB97M-V_charges_e": {"Zn": 1.57, "NO₃, on average": -0.86, "H₂O, on average": 0.04}, "most_positive_proton": {"on": "O", "ωB97M-V_charge_e": 0.435, "B3LYP-D4_bond_length_Å": 0.971}, "ωB97M-V_levels_eV": {"highest filled": -10.386, "lowest empty": 0.51}, "ωB97M-V_dipole_D": 15.98, "ωB97M-V_SMD_solvation_energy_kJ_per_mol": -190.9, "CCSD_T1_diagnostic": 0.015, "B3LYP-D4_zero_point_energy_kJ_per_mol": 342.0, "symmetry_number": 2, "searched": {"relaxations by the learned potential": 792, "constitutions ranked by DFT": 47, "forms that DFT began to relax": 13}, "other_forms": [{"form": "[Zn(NO₃)₂(H₂O)₃]", "spin": "singlet", "shape": "octahedral", "donors": {"O of NO₃": 3, "H₂O": 3}, "free_energy_above_it_with_no_outer_waters_kJ_per_mol": {"ωB97M-V": -0.5, "PBE0-D3(BJ)": 0.5, "r²SCAN-D4": 2.4, "LC-ωPBE-D3(BJ)": -3.4}}, {"form": "[Zn(NO₃)₂(H₂O)₂]", "spin": "singlet", "shape": "octahedral", "donors": {"O of NO₃": 4, "H₂O": 2}, "free_energy_above_it_with_no_outer_waters_kJ_per_mol": {"ωB97M-V": -2.3, "PBE0-D3(BJ)": -1.3, "r²SCAN-D4": 3.6, "LC-ωPBE-D3(BJ)": -8.9}}], "B3LYP-D4_harmonic_wavenumbers_cm⁻¹": "16 26 38 45 57 67 85 90 92 118 121 127 134 142 142 184 199 210 214 273 310 317 342 344 354 418 425 559 566 578 584 721 726 755 758 819 824 828 832 1108 1113 1330 1343 1449 1450 1576 1577 1583 1584 3442 3450 3748 3748 3792 3794 3824 3824", "B3LYP-D4_atoms_Å": "Zn 0.000 0.000 0.000; O 0.262 -0.956 -1.918; N 0.657 -0.457 -3.017; O 0.637 -1.159 -4.033; O 1.058 0.726 -3.061; O -1.342 -1.665 0.279; N -1.719 -2.214 1.360; O -2.400 -3.243 1.302; O -1.402 -1.715 2.461; O -0.203 0.663 1.986; O 1.617 -1.208 0.663; O 1.172 1.663 -0.529; O -1.684 1.045 -0.761; H -0.781 1.437 2.083; H -0.684 -0.093 2.400; H 2.190 -0.787 1.325; H 2.211 -1.495 -0.050; H 1.303 1.516 -1.496; H 2.057 1.658 -0.131; H -1.694 1.996 -0.559; H -2.536 0.703 -0.442", "forms_compared_with_outer_waters": {"about": "Each is from its own search, and as DFT left it. Their free energies are by ωB97M-V and the learned potential's vibrations, and are unsure by about 10 kJ/mol. ", "forms": [{"form": "[Zn(NO₃)₂(H₂O)₄]", "spin": "singlet", "shape": "octahedral", "donors": {"O of NO₃": 2, "H₂O": 4}, "free_energy_kJ_per_mol": 0}, {"form": "[Zn(NO₃)₂(H₂O)₂]", "spin": "singlet", "shape": "tetrahedral", "donors": {"O of NO₃": 2, "H₂O": 2}, "free_energy_kJ_per_mol": 31}]}, "its_clusters_with_outer_waters": [{"hydrogen_bonds_given_to_the_outer_waters": 6, "hydrogen_bonds_taken_from_them": 8, "ωB97M-V_charge_on_them_e": 0.13, "B3LYP-D4_bonds_to_the_centre_Å": {"O of NO₃": [2.206, 2.24], "H₂O": [2.048, 2.074, 2.119, 2.138]}, "ωB97M-V_chemical_potential_less_that_with_no_outer_waters_kJ_per_mol": -21.5}], "the_first_cluster's_B3LYP-D4_atoms_Å": "Zn 0.000 0.000 0.000; O 0.183 -0.639 -2.139; N 1.258 -0.900 -2.753; O 1.226 -1.630 -3.751; O 2.336 -0.414 -2.350; O -1.740 -1.356 0.050; N -1.942 -2.195 0.968; O -2.456 -3.298 0.671; O -1.647 -1.937 2.144; O -0.136 0.454 2.085; O 1.061 -1.666 0.543; O 1.677 1.264 -0.281; O -1.334 1.477 -0.585; H -0.714 1.251 2.209; H -0.654 -0.308 2.417; H 1.941 -1.595 0.978; H 1.080 -2.501 0.002; H 2.189 0.777 -0.962; H 2.205 1.240 0.563; H -0.867 2.175 -1.112; H -2.146 1.196 -1.099; O -2.659 -3.721 -2.102; H -2.636 -3.587 -1.128; H -3.360 -4.370 -2.267; O 2.713 0.914 2.172; H 1.791 0.719 2.435; H 3.116 0.032 2.025; O 3.950 -3.486 -0.381; H 4.219 -3.006 -1.198; H 3.013 -3.745 -0.535; O 1.215 -4.015 -0.696; H 0.776 -4.077 -1.583; H 0.668 -4.575 -0.096; O 3.606 -1.715 1.625; H 3.830 -2.359 0.896; H 3.628 -2.237 2.441; O 0.374 3.224 -1.757; H 0.350 4.125 -1.400; H 1.028 2.743 -1.206; O 4.610 -2.063 -2.682; H 5.403 -1.518 -2.566; H 3.864 -1.427 -2.679; O -2.313 -1.266 -3.358; H -1.404 -1.090 -3.042; H -2.536 -2.136 -2.958; O -0.089 -4.113 -3.091; H 0.177 -3.252 -3.464; H -1.017 -3.991 -2.788; O -0.514 -5.420 0.949; H -1.247 -4.775 0.982; H -0.221 -5.507 1.869; O -1.823 2.561 1.926; H -1.774 2.339 0.968; H -1.424 3.441 2.004; O -3.497 0.666 -1.891; H -3.863 1.333 -2.491; H -3.139 -0.053 -2.480"}], "run_times": ["a search by a learned potential (OrbMol-v2, with a cheap continuum), with single points by B3LYP-D4 in C-PCM water in PySCF, 3 runs (3 to 20 atoms): 18 to 208 s each on 8 vCPUs (AMD EPYC, Intel Xeon).", "relaxation of the likeliest forms by B3LYP-D4 in C-PCM water, in PySCF, 5 runs (18 to 21 atoms): 251 to 1,043 s each on 8 vCPUs (AMD EPYC, Intel Xeon).", "a search by a learned potential (OrbMol-v2, with a cheap continuum), with single points and forces by B3LYP-D4 in C-PCM water in PySCF, 2 runs (20 atoms): 310 to 398 s each on 8 vCPUs (AMD EPYC, Intel Xeon).", "relaxation of the likeliest forms by B3LYP-D4 in C-PCM water, in PySCF, 2 runs (3 to 4 atoms): 17 to 21 s each on 4 vCPUs (AMD EPYC).", "vibrations by B3LYP-D4 in C-PCM water, in PySCF, 2 runs (3 to 4 atoms): 5 to 14 s each on 4 vCPUs (AMD EPYC, Intel Xeon).", "def2-TZVPD single points in PySCF, in four functionals in SMD water, and in ωB97M-V also in C-PCM and a vacuum, 13 runs (3 to 21 atoms): 11 to 1,254 s each on 4 vCPUs (AMD EPYC, Intel Xeon).", "vibrations by B3LYP-D4 in C-PCM water, in PySCF, 6 runs (15 to 21 atoms): 238 to 738 s each on 16 vCPUs (AMD EPYC, Intel Xeon).", "a search of outer waters by a learned potential (OrbMol-v2, with a cheap continuum), 7 runs (40 to 57 atoms): 620 to 1,446 s each on 32 vCPUs (AMD EPYC).", "relaxation with outer waters by B3LYP-D4 in C-PCM water, in PySCF, 7 runs (40 to 57 atoms): 320 to 1,487 s each on 16 vCPUs (AMD EPYC, Intel Xeon).", "def2-TZVPD single points in PySCF, in three functionals in SMD water, 3 runs (51 to 57 atoms): 845 to 1,282 s each on 32 vCPUs (AMD EPYC, Intel Xeon).", "def2-TZVPD single points in PySCF, in three functionals in SMD water (53 atoms): 1,375 s on 16 vCPUs (Intel Xeon).", "vibrations with outer waters by B3LYP-D4 in C-PCM water, in PySCF, 9 runs (40 to 57 atoms): 1,091 to 2,528 s each on 32 vCPUs (AMD EPYC, Intel Xeon).", "def2-TZVPD single points in PySCF, in three functionals in SMD water, 3 runs (40 atoms): 1,095 to 1,129 s each on 8 vCPUs (Intel Xeon).", "a search by a learned potential (OrbMol-v2, with a cheap continuum), with single points by B3LYP-D4 in C-PCM water in PySCF (21 atoms): 351 s on 16 vCPUs (AMD EPYC).", "a search by a learned potential (OrbMol-v2, with a cheap continuum), with single points and forces by B3LYP-D4 in C-PCM water in PySCF, 2 runs (21 atoms): 427 to 496 s each on 16 vCPUs (AMD EPYC)."]}